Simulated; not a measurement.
{"formula": "La6Mg5Sb", "space_group": "Cmmm", "property": "optical response and colour of a metal", "method": {"name": "r²SCAN", "program": "dft", "known_error": "In our tests on 21 metals, its reflectance near 633 nm missed the measured one by 4 percentage points in the median, but by 19 to 28 in copper, TiN and AuAl₂, and in an earlier test by 38 in VN."}, "notes": ["The spectrum is that of independent particles, without local fields or spin–orbit coupling. The free electrons' damping isn't calculated, but taken as 0.1 eV. The transitions between bands are smeared by 0.1 eV, and their lifetimes, which would smooth peaks and dips, are left out.", "A reflectance is a flat surface's at normal incidence, and the colour is that of its mirror reflection in daylight. They and ε are means over polarisations. The film is free-standing and has that mean ε, and the sunlight is AM1.5G. The sphere is far smaller than the wavelength, and a value for a range is a mean over photon energy.", "r²SCAN misplaces the f levels of La, so the transitions from or to them are unreliable.", "The lowest plasmon is taken as the first energy at which ε₁ rises through zero with an ε₂ under 2, or under 5 if that zero is sharp. The strongest peak of energy loss can lie far higher. Over 8 eV ε₁ often grazes zero, so the plasmon can be many eV wide, and another zero could have counted. Its energy hasn't been tested against measurement."], "structure": {"cell": {"a": 5.64, "b": 17.021, "c": 7.806}, "sites": [["La", "4k", 0, 0, 0.2578], ["La", "8n", 0, 0.3362, 0.2462], ["Mg", "2b", 0.5, 0, 0], ["Mg", "4i", 0, 0.165, 0], ["Mg", "4j", 0, 0.1783, 0.5], ["Sb", "2c", 0.5, 0, 0.5]], "relaxed_in": "r²SCAN", "starting_structure": "a calculated one from the Alexandria database"}, "values": {"unscreened_plasma_energy_of_free_electrons_eV": 2.04, "least_unscreened_plasma_energy_over_polarisations_eV": 1.83, "polarisation_of_plasmon_and_onset": "along a", "lowest_plasmon_eV": 11.06, "interband_onset_eV": null, "reflectance_percent": {"450 nm": 50, "550 nm": 59, "633 nm": 62, "650 nm": 62}, "permittivity_at_633_nm": {"ε1": -7.6, "ε2": 20}, "interband_ε2": {"0.5 eV": 43, "0.75 eV": 37, "1 eV": 37, "1.25 eV": 38, "1.5 eV": 30, "2 eV": 18, "3 eV": 10, "5 eV": 4.7}, "plasmonic_quality_−ε1/ε2_at_633_nm": 0.39, "colour_CIELAB": {"L*": 81, "a*": 0, "b*": 8, "C*": 8}, "sunlight_absorbed_by_an_opaque_piece_percent": 41, "daylight_through_a_10_nm_film_percent": 29, "width_of_hyperbolic_range_eV": 0.0, "absorption_of_a_small_sphere_in_water_um2_per_um3": {"400 to 700 nm": 21, "700 to 1350 nm": 4.5}, "mean_interband_ε2_from_800_to_2500_nm": 36}, "ground_state": {"method": "r²SCAN", "program": "dft", "energy_above_hull_meV_per_atom": 55, "magnetic_order": "none"}, "notes_on_the_results": {"notes": ["The free electrons' plasma energy is 2.04 eV (2.3 along a, 2.0 along b and 1.8 along c). The plasmon is given for light polarised along a, where the crystal conducts best. That polarisation's ε₁ first rises through zero at 0.52 eV, but with an ε₂ of 42 that is too damped to count as a plasmon. The lowest zero that is sharp, or has little loss, is the plasmon at 11.06 eV.", "For light polarised along a, the ε₂ of the transitions between bands is already over 1 at 0.3 eV, the lowest energy that is looked at, so no onset is given. A clear window, in which it stays under 1 just above the plasmon, is looked for only where the plasmon lies under 5 eV.", "At 633 nm, depending on the polarisation, it reflects 59% along a, 65% along b and 62% along c, a contrast of 6 points.", "The absorption of a small sphere of it in water has no strong, clear peak between 0.5 and 5 eV, but rises to 88 μm² per μm³ by 5 eV. The sphere's plasmon needs ε₁ near −3.5 and a small ε₂.", "From 0.3 eV, the lowest energy that is looked at, to 0.52 eV, ε₁ is negative for one polarisation and positive for another, and that is the widest of several such stretches. But to count as hyperbolic it has to be larger in size than ε₂ in both, and no such range is 0.05 eV wide. Within that stretch it comes nearest at 0.36 eV, where ε is −17 + 72i along a, −1.3 + 67i along b and 13 + 55i along c."]}, "run_times": {"this_property": ["r²SCAN single point with independent-particle optics (12 atoms, 160 k-points, 80-point k-mesh for the optics, 241 bands, k·p interpolation between the k-points): 3.7 min on 4 vCPUs (AMD EPYC)."]}}